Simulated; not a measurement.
{"property": "energy of a planar fault", "host": "AlAs", "host_structure": "zinc-blende", "fault": "coherent twin boundary on (1 1 1)", "condition": "−2% of biaxial strain", "series": ["The coherent twin boundary on (1 1 1) in zinc-blende AlAs, by biaxial strain"], "definition": "The energy is the excess over the perfect crystal, for each unit of the fault's area. The twin is a rotated one, which keeps the crystal's polarity. The strain lies in the fault's plane, and the crystal is free along the normal.", "method": "r²SCAN, with plane waves and PAW, in a periodic cell of 44 atoms with no vacuum, and two boundaries in its 73 Å. The stacking defines the structure, so none was searched for. The atoms and the cell relaxed along the normal, keeping the threefold symmetry. The plane waves faded out smoothly about a cutoff of 390 eV, with Gaussian smearing of 0.01 eV, and energies are taken to zero width. It was relaxed on 7×7×1 k-points, and its energy is on 12×12×1. The DFT code's search for lower electronic states ran on each final structure, and included magnetic ones. HSE06, PBEsol and LDA repeated it as single points on r²SCAN's structures, at 300, 300 and 300 eV. The structures were scaled by 0.999 for PBEsol and 0.991 for LDA, which brings the pure host to that functional's own volume. HSE06 took the coarser mesh, and its energies add r²SCAN's change from that to the finer one. TASK gave band edges alone. There is no spin–orbit coupling, and no vibration or temperature. Neighbours are listed out to 3.00 Å, or to 1.22 times the nearest one's distance if that is more.", "known_errors": "Against measured intrinsic, I2 and single Shockley faults in 20 semiconductors, the median error was 10% (6 mJ/m²) in r²SCAN, 11% in HSE06, 18% in PBEsol and 29% in LDA. r²SCAN missed by a factor of 1.7 to 4.6 in ZnO, where it was low, and in GaN, InN, BeO, ZnS and ZnSe, where it was high. Other stackings' energies weren't checked. Cells half as long again moved 14 faults' energies by 1.2 mJ/m² (0.5%) on average, and at most by 9 (2.5%). The effect of strain or of carriers hasn't been checked against measurements.", "fault_energy_mJ_per_m2": {"r2SCAN": 6.8, "HSE06": 5.8, "PBEsol": 2.3, "LDA": 2.3}, "agreement": "The methods agree on the sign. They span 4.5, or 105% of their mean size.", "band_edges": {"about": "These are one-electron levels of the repeated cell, with no exciton. Each shift is from the perfect crystal's edge, aligned by the atoms' potentials midway between faults, and a narrowing over the gap means that the bands overlap. r²SCAN looked for the edges at the crystal's valleys and along lines of the plane's zone, and the other functionals took its best k-points, which are in the cell's first two reciprocal vectors. A share is a level's within 4 Å of a fault's middle, where 18% of the atoms lie. A level that the fault binds weakly or repels depends on the faults' spacing, and on the field that their steps of potential leave between them. A shift away from the gap comes from the repetition, and a lone fault has none. Against 12 measured falls of an exciton's energy at stacking faults, HSE06's narrowing had a median error of 23% (0.03 eV). It was within 15% for six of seven faults in 4H-SiC and 78% too large for the (4,1) fault, and 31 to 52% too small in GaN, ZnO and GaAs. Other boundaries' levels weren't checked. Cells half as long again moved five narrowings by 0.02 eV (14%) on average, and more than doubled 3C-SiC's, which is polar.", "HSE06": {"perfect_gap_eV": 1.916, "narrowing_eV": -0.044, "last_filled_level": {"shift_eV": 0.012, "share_near_a_fault": 0.3, "k_in_the_plane": [0.0, 0.0]}, "first_empty_level": {"shift_eV": 0.056, "share_near_a_fault": 0.08, "k_in_the_plane": [0.5, 0.0]}}, "r2SCAN": {"perfect_gap_eV": 1.641, "narrowing_eV": -0.045, "last_filled_level": {"shift_eV": 0.01, "share_near_a_fault": 0.29, "k_in_the_plane": [0.0, 0.0]}, "first_empty_level": {"shift_eV": 0.054, "share_near_a_fault": 0.08, "k_in_the_plane": [0.5, 0.0]}}, "TASK": {"perfect_gap_eV": 2.271, "narrowing_eV": -0.049, "last_filled_level": {"shift_eV": 0.009, "share_near_a_fault": 0.27, "k_in_the_plane": [0.0, 0.0]}, "first_empty_level": {"shift_eV": 0.058, "share_near_a_fault": 0.07, "k_in_the_plane": [0.5, 0.0]}}, "agreement_on_the_narrowing": "The methods agree on the sign. They span 0.005, or 11% of their mean size."}, "rise_in_an_electron's_potential_energy_across_the_fault_towards_the_cation_face_eV": {"r2SCAN": 0.016, "HSE06": 0.018, "PBEsol": 0.016, "LDA": 0.015}, "at_the_fault_r2SCAN": {"energy_for_each_cell_of_the_plane_meV": 5.7, "area_of_that_cell_ang2": 13.41, "on_the_coarser_mesh_mJ_per_m2": 6.9, "expansion_along_the_normal_ang": 0.007, "layers_by_cubic_or_hexagonal_stacking": "ccccchcccccccccchccccc", "nearest_inequivalent_atoms": [{"element": "As", "height_ang": -5.4, "stacking": "cubic", "neighbours_ang": "3 Al at 2.428, 1 Al at 2.454", "bader_charge_e": -2.13}, {"element": "Al", "height_ang": -4.55, "stacking": "cubic", "neighbours_ang": "3 As at 2.428, 1 As at 2.453", "bader_charge_e": 2.13}, {"element": "As", "height_ang": -2.09, "stacking": "cubic", "neighbours_ang": "3 Al at 2.430, 1 Al at 2.453", "bader_charge_e": -2.13}, {"element": "Al", "height_ang": -1.23, "stacking": "hexagonal", "neighbours_ang": "3 As at 2.430, 1 As at 2.461", "bader_charge_e": 2.13}, {"element": "As", "height_ang": 1.23, "stacking": "hexagonal", "neighbours_ang": "3 Al at 2.428, 1 Al at 2.461", "bader_charge_e": -2.13}, {"element": "Al", "height_ang": 2.09, "stacking": "cubic", "neighbours_ang": "3 As at 2.428, 1 As at 2.454", "bader_charge_e": 2.13}, {"element": "As", "height_ang": 4.54, "stacking": "cubic", "neighbours_ang": "3 Al at 2.428, 1 Al at 2.454", "bader_charge_e": -2.13}, {"element": "Al", "height_ang": 5.4, "stacking": "cubic", "neighbours_ang": "3 As at 2.428, 1 As at 2.454", "bader_charge_e": 2.13}]}, "perfect_crystal_r2SCAN": {"space_group": "F-43m (216)", "unstrained_cell_to_which_the_indices_refer": {"a_ang": 5.679, "b_ang": 5.679, "c_ang": 5.679, "alpha": 90.0, "beta": 90.0, "gamma": 90.0}, "bulk_modulus_at_fixed_shape_and_sites_GPa": 76, "unstrained_gap_eV": 1.81, "stress_xx_yy_zz_GPa_tension_positive": [-3.7, -3.7, 0.0], "atoms": [{"element": "As", "neighbours_ang": "3 Al at 2.428, 1 Al at 2.454", "bader_charge_e": -2.13}, {"element": "Al", "neighbours_ang": "3 As at 2.428, 1 As at 2.454", "bader_charge_e": 2.13}]}, "structure_r2SCAN": {"space_group": "P6_3mc (186)", "cell_ang": [[3.935, 0.0, 0.0], [1.968, 3.408, 0.0], [0.0, 0.0, 72.868]], "atoms_ang": ["Al 0.000 0.000 -0.007", "As 0.000 0.000 2.447", "Al 3.935 2.272 3.304", "As 3.935 2.272 5.758", "Al 1.968 1.136 6.615", "As 1.968 1.136 9.070", "Al 0.000 0.000 9.927", "As 0.000 0.000 12.381", "Al 3.935 2.272 13.238", "As 3.935 2.272 15.692", "Al 1.968 1.136 16.554", "As 1.968 1.136 19.014", "Al 3.935 2.272 19.871", "As 3.935 2.272 22.324", "Al 0.000 0.000 23.181", "As 0.000 0.000 25.635", "Al 1.968 1.136 26.492", "As 1.968 1.136 28.947", "Al 3.935 2.272 29.804", "As 3.935 2.272 32.258", "Al 0.000 0.000 33.115", "As 0.000 0.000 35.570", "Al 1.968 1.136 36.427", "As 1.968 1.136 38.881", "Al 3.935 2.272 39.738", "As 3.935 2.272 42.193", "Al 0.000 0.000 43.050", "As 0.000 0.000 45.504", "Al 1.968 1.136 46.361", "As 1.968 1.136 48.816", "Al 3.935 2.272 49.673", "As 3.935 2.272 52.126", "Al 0.000 0.000 52.988", "As 0.000 0.000 55.448", "Al 3.935 2.272 56.305", "As 3.935 2.272 58.758", "Al 1.968 1.136 59.615", "As 1.968 1.136 62.069", "Al 0.000 0.000 62.927", "As 0.000 0.000 65.381", "Al 3.935 2.272 66.238", "As 3.935 2.272 68.692", "Al 1.968 1.136 69.549", "As 1.968 1.136 72.004"]}, "run_times": ["r²SCAN relaxation of the perfect crystal, in the DFT code (2 atoms): 7 s on 8 vCPUs (AMD EPYC).", "r²SCAN relaxation of a fault, with single points of it and of the perfect crystal, in the DFT code (44 atoms): 345 s on 16 vCPUs (Intel Xeon 6975P-C).", "HSE06 single points on r²SCAN's structures, in the DFT code (44 atoms): 860 s on 16 vCPUs (Intel Xeon 6975P-C).", "PBEsol search for the perfect crystal's volume, in the DFT code (2 atoms): 4 s on 8 vCPUs (AMD EPYC).", "PBEsol single points on r²SCAN's structures, in the DFT code (44 atoms): 91 s on 16 vCPUs (Intel Xeon 6975P-C).", "LDA search for the perfect crystal's volume, in the DFT code (2 atoms): 10 s on 8 vCPUs (Intel Xeon).", "LDA single points on r²SCAN's structures, in the DFT code (44 atoms): 91 s on 16 vCPUs (AMD EPYC).", "TASK single points on r²SCAN's structures, in the DFT code (44 atoms): 262 s on 16 vCPUs (Intel Xeon 6975P-C)."]}